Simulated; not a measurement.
{"formula": "Mn2CrSe3S", "space_group": "Cm", "property": "altermagnetism and spin splitting", "method": {"name": "r²SCAN", "program": "dft", "known_error": "Its classing of a given order agreed with a second analysis for all 137 antiferromagnets in our tests, so it is as sure as the calculated order and structure."}, "notes": ["These values belong to the calculated collinear order, which may well not be the real one, and another order would have others.", "The remaining notes are on the crystal's structure and ground state.", "Without a U, r²SCAN can turn an insulating sulfide or selenide with moments into a metal, as r²SCAN did GaV₄S₈ in our tests, though most such metals had no gap in HSE06 either.", "r²SCAN can give a metal moments that are too large, or that the real one lacks, and can choose the wrong order."], "caution": "The crystal's structure or ground state is in some doubt; see the notes after the results.", "structure": {"cell": {"a": 13.532, "b": 3.656, "c": 6.338, "beta": 117.81}, "sites": [["Mn", "2a", 0, 0, 0], ["Mn", "2a", 0.2638, 0, 0.2138], ["Cr", "2a", 0.5205, 0, 0.4701], ["Se", "2a", 0.1412, 0, 0.445], ["Se", "2a", 0.6255, 0, 0.9292], ["Se", "2a", 0.8985, 0, 0.5287], ["S", "2a", 0.3958, 0, 0.0519]], "relaxed_in": "r²SCAN", "starting_structure": "a calculated one, made by putting other elements into a structure from the Materials Project or the Crystallography Open Database and relaxing it with the learned potential PET-OMat"}, "values": {"is_altermagnet": false, "largest_spin_moment_within_a_sphere_μB": 4.08}, "ground_state": {"method": "r²SCAN", "program": "dft", "energy_above_hull_meV_per_atom": 41, "magnetic_order": "antiferromagnetic"}, "notes_on_the_results": {"notes": ["In the calculated order, spins are opposed in all of the Cr–Mn2 pairs at 3.07 Å and in all of the Mn1–Mn2 pairs at 3.17 Å. An element's sites are numbered as they come in the structure. The real crystal's pattern can be another.", "It isn't an altermagnet, since a translation takes one spin's atoms to the other's, which makes the two spins' bands the same at every k-point. None of the orders that were searched is one.", "The remaining notes are on the crystal's structure and ground state.", "In its magnetic order, a distortion strains the crystal by up to 1.4% and shifts atoms by up to 0.05 Å, which is averaged out in the structure that is given."]}}